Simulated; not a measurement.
{"material": "amorphous Sc₀.₈Ti₀.₂O₁.₆ on monolayer MoTe₂", "family": "amorphous insulators on monolayer channels", "design": {"channel": "MoTe2", "host": "Sc", "guest": "Ti", "share": 0.2, "nitrogen": 0}, "what": "one periodic stack of amorphous Sc₀.₈Ti₀.₂O₁.₆ and monolayer MoTe₂, with two interfaces", "formula": "Mo12Sc44Ti11H8O92Te24", "method": "A stack is periodic, with one perfect trigonal prismatic sheet of 12 formula units between the two faces of a film of the insulator. The film was melted and quenched alone by the learned potential PET-MAD, with every mass set to 25 u, and four hydrogens on each face, which extra anions balance (two H₂O in an oxide). Restraints kept it within 21 Å, the anions apart, and each hydrogen on an anion near its face. That potential, with D3's dispersion, laid the sheet on the film and set the stack's height. Then r²SCAN+rVV10 relaxed its atoms for up to about eight steps at Γ, and r²SCAN at one other k-point lined up the sheet and the film's middle by the potentials at their atoms. The insulator's edges are medians over 6 cells of the glass alone, which PET-MAD quenched and r²SCAN relaxed. They are from PBE0 with 1/ε∞ of exact exchange, in one snapshot of PET-MAD's zero-point and 300 K vibrations. The sheet is cut from the 2H crystal, as r²SCAN+rVV10 relaxes that. Its edges are the free sheet's in HSE06, each moved as spin–orbit coupling moves r²SCAN's. The code is our DFT code, but for the crystal, the spin–orbit shifts and the glass's ε∞, which are VASP's.", "check_against_measurements": {"summary": "This method failed its check, against 20 barriers for holes by photoemission on MoS₂ and WS₂ of one or more layers. A change of insulator was 1.31 eV off (root mean square), where 0.5 was allowed and predicting no change gives 1.28. The values were 1.0 eV off, and the worst, one each of TiO₂ and ZnO, 2.5 eV. Three changes of channel on silica were 0.95 eV off, against 0.57. Six conduction edges by internal photoemission were from 0.4 eV too low to 1.4 eV too high. These figures are from before hydrogen was tethered to the anions in the melt. The channel's gap, which the barrier for electrons subtracts, is unchecked, as are the density, the permittivity and the bonds.", "properties": {}}, "caveats": ["The barriers rest on the dipoles of the film's faces, which the potential and the assumed amount of hydrogen set, and the standard errors leave that out. The potential feels no long-range field, and nothing keeps a film unpolarised. So a stack's barriers are for the film's middle, between faces whose own can differ by 2 eV. An insulator that is grown on a sheet may meet it quite differently, and its screening of the sheet's gap isn't included.", "A stack has a gap if r²SCAN gives it over 0.3 eV at its one k-point. The others are averaged in, and the mean is unsound if they are the majority.", "By our own rule, a cell is partly crystallised if its cations' strongest Bragg peak is over half a perfect crystal's. Glassy ones have 0.15 to 0.4 of it, and some lie between.", "The hybrid's gaps of these glasses can miss those of real films by about 2 eV either way. Silica's is 9.9 eV against a measured 8.9 (Afanas'ev and Stesmans, 2000).", "The quick quench leaves defects in some films, such as molecules of water, or silicon with under four anions."], "this_stack": {"electron_barrier_ev": 1.097, "hole_barrier_ev": 3.066, "r2scan_gap_at_one_k_point_ev": 1.502}, "mean_of_all_stacks": {"electron_barrier_ev": 1.761, "hole_barrier_ev": 2.401, "percent_with_a_gap": 100.0}, "partly_crystallised": false, "strongest_bragg_peak_of_the_cations": 0.255, "closest_pair_across_without_hydrogen": {"atoms": "Te–O", "angstrom": 3.04}, "hydrogens_on_no_anion": 0, "quench_ps": 14.7, "structure_from_learned_potential": {"lattice_angstrom": [[12.271, 0.0, 0.0], [-6.135, 10.627, 0.0], [0.0, 0.0, 24.373]], "sites_fractional": [["Mo", 0.1521, 0.6712, 0.0594], ["Te", 0.8165, 0.3373, 0.9861], ["Te", 0.8198, 0.3395, 0.1331], ["Mo", 0.3171, 0.0027, 0.0623], ["Te", 0.9855, 0.6716, 0.986], ["Te", 0.9859, 0.6713, 0.1334], ["Mo", 0.1544, 0.172, 0.0594], ["Te", 0.8177, 0.8366, 0.9868], ["Te", 0.8188, 0.8391, 0.1344], ["Mo", 0.3187, 0.505, 0.0596], ["Te", 0.9861, 0.1706, 0.9857], ["Te", 0.9867, 0.1713, 0.1312], ["Mo", 0.4859, 0.8384, 0.061], ["Te", 0.1531, 0.5054, 0.985], ["Te", 0.1503, 0.504, 0.132], ["Mo", 0.4855, 0.3383, 0.0609], ["Te", 0.1536, 0.0039, 0.9868], ["Te", 0.151, 0.0054, 0.1346], ["Mo", 0.6515, 0.6717, 0.0614], ["Te", 0.3212, 0.3391, 0.9858], ["Te", 0.3179, 0.3386, 0.1336], ["Mo", 0.818, 0.0041, 0.0599], ["Te", 0.4862, 0.6723, 0.987], ["Te", 0.4834, 0.6707, 0.1346], ["Mo", 0.6525, 0.1711, 0.0609], ["Te", 0.3197, 0.8391, 0.987], ["Te", 0.3179, 0.8354, 0.1349], ["Mo", 0.8186, 0.5052, 0.0598], ["Te", 0.4829, 0.1677, 0.9892], ["Te", 0.4861, 0.1715, 0.1348], ["Mo", 0.9855, 0.8385, 0.0603], ["Te", 0.6511, 0.5055, 0.9874], ["Te", 0.6529, 0.5047, 0.1345], ["Mo", 0.9852, 0.3386, 0.0584], ["Te", 0.6514, 0.0044, 0.9868], ["Te", 0.6535, 0.0054, 0.1349], ["O", 0.8986, 0.1715, 0.6154], ["Sc", 0.0224, 0.0216, 0.5414], ["O", 0.3956, 0.8219, 0.656], ["O", 0.9115, 0.5921, 0.6262], ["Sc", 0.509, 0.8971, 0.5899], ["Sc", 0.54, 0.1816, 0.597], ["O", 0.8528, 0.9977, 0.6905], ["O", 0.7213, 0.3677, 0.4142], ["O", 0.0883, 0.9816, 0.4655], ["Sc", 0.0263, 0.1327, 0.6644], ["Sc", 0.6437, 0.5669, 0.3036], ["O", 0.6396, 0.2336, 0.525], ["Sc", 0.6999, 0.4178, 0.8277], ["O", 0.3748, 0.7374, 0.7595], ["O", 0.1797, 0.8655, 0.6663], ["Sc", 0.075, 0.1861, 0.325], ["O", 0.6028, 0.3198, 0.8919], ["Sc", 0.3368, 0.5208, 0.2996], ["O", 0.0243, 0.1104, 0.3987], ["O", 0.2162, 0.6771, 0.4349], ["Sc", 0.6783, 0.6162, 0.7569], ["Ti", 0.6442, 0.283, 0.3431], ["O", 0.2803, 0.9194, 0.4667], ["O", 0.1406, 0.1787, 0.5935], ["Sc", 0.9072, 0.4537, 0.3845], ["O", 0.2421, 0.8843, 0.7662], ["O", 0.9945, 0.404, 0.4434], ["O", 0.1922, 0.4828, 0.5243], ["Ti", 0.7112, 0.2723, 0.7032], ["O", 0.8897, 0.4221, 0.7149], ["Sc", 0.8681, 0.5852, 0.7093], ["Sc", 0.2496, 0.4206, 0.6957], ["O", 0.2979, 0.1232, 0.7083], ["Ti", 0.9288, 0.9167, 0.4243], ["O", 0.4933, 0.5375, 0.361], ["O", 0.6203, 0.6944, 0.6993], ["O", 0.1375, 0.2421, 0.7223], ["Sc", 0.2083, 0.1634, 0.7749], ["O", 0.4233, 0.4704, 0.5438], ["Sc", 0.2229, 0.709, 0.3552], ["Sc", 0.8083, 0.1691, 0.307], ["O", 0.5451, 0.189, 0.678], ["O", 0.351, 0.5364, 0.8563], ["O", 0.0776, 0.6919, 0.5265], ["O", 0.0462, 0.6692, 0.7374], ["O", 0.628, 0.6477, 0.4653], ["O", 0.3759, 0.7494, 0.5463], ["O", 0.5477, 0.8953, 0.4289], ["Ti", 0.7541, 0.0552, 0.658], ["O", 0.6916, 0.6481, 0.5922], ["Sc", 0.4772, 0.2946, 0.7115], ["Sc", 0.7453, 0.7803, 0.5272], ["Sc", 0.1937, 0.1799, 0.4466], ["Sc", 0.0757, 0.7434, 0.6026], ["O", 0.7566, 0.3357, 0.6264], ["Ti", 0.4068, 0.4417, 0.8175], ["O", 0.9305, 0.2925, 0.2442], ["O", 0.2024, 0.5248, 0.3559], ["O", 0.3669, 0.8999, 0.3526], ["Sc", 0.3996, 0.3432, 0.3638], ["O", 0.9063, 0.0605, 0.2911], ["Sc", 0.2124, 0.5017, 0.4388], ["Sc", 0.7299, 0.487, 0.591], ["O", 0.8637, 0.9635, 0.4868], ["O", 0.6707, 0.7435, 0.3125], ["Ti", 0.714, 0.9765, 0.4651], ["O", 0.802, 0.1368, 0.494], ["O", 0.5119, 0.1431, 0.3971], ["Sc", 0.9635, 0.5168, 0.5026], ["Sc", 0.9435, 0.7093, 0.3371], ["O", 0.6437, 0.3151, 0.7607], ["Sc", 0.9824, 0.4556, 0.6407], ["O", 0.3413, 0.175, 0.4988], ["Ti", 0.2167, 0.0275, 0.6507], ["Sc", 0.5579, 0.7145, 0.3894], ["O", 0.0337, 0.5929, 0.3244], ["O", 0.8124, 0.3513, 0.3201], ["O", 0.6431, 0.492, 0.6918], ["Sc", 0.0768, 0.3149, 0.5594], ["O", 0.4234, 0.7152, 0.3295], ["O", 0.3481, 0.1291, 0.6007], ["O", 0.7673, 0.1177, 0.3917], ["Ti", 0.2842, 0.5921, 0.8017], ["O", 0.5349, 0.4098, 0.4472], ["O", 0.2802, 0.153, 0.3812], ["Sc", 0.3575, 0.2951, 0.5806], ["O", 0.7372, 0.1406, 0.7151], ["Sc", 0.0606, 0.4472, 0.2916], ["Sc", 0.7453, 0.5638, 0.4443], ["O", 0.4004, 0.298, 0.7818], ["Sc", 0.5341, 0.5427, 0.6392], ["O", 0.6643, 0.9573, 0.3113], ["Sc", 0.299, 0.9972, 0.3895], ["O", 0.0615, 0.9893, 0.6744], ["Ti", 0.2988, 0.0188, 0.53], ["O", 0.8082, 0.5779, 0.7864], ["O", 0.3004, 0.3767, 0.4356], ["Sc", 0.7822, 0.223, 0.5598], ["O", 0.6209, 0.1446, 0.3042], ["O", 0.3792, 0.367, 0.6585], ["O", 0.4872, 0.5228, 0.2515], ["O", 0.088, 0.991, 0.7931], ["O", 0.7711, 0.5949, 0.3643], ["O", 0.0667, 0.2052, 0.4956], ["O", 0.8716, 0.4186, 0.8397], ["O", 0.1427, 0.9357, 0.5675], ["Sc", 0.4856, 0.7458, 0.6956], ["O", 0.8818, 0.766, 0.4634], ["O", 0.794, 0.5071, 0.5165], ["O", 0.1589, 0.4947, 0.7471], ["O", 0.4283, 0.0003, 0.5546], ["O", 0.6471, 0.082, 0.6056], ["O", 0.5453, 0.3591, 0.5902], ["O", 0.6393, 0.8759, 0.5246], ["O", 0.2091, 0.507, 0.2487], ["O", 0.9265, 0.8708, 0.352], ["O", 0.9465, 0.6044, 0.4309], ["O", 0.2421, 0.2871, 0.8428], ["O", 0.1647, 0.6104, 0.835], ["Sc", 0.9381, 0.2143, 0.4298], ["O", 0.5802, 0.5164, 0.8231], ["Sc", 0.5626, 0.2634, 0.4621], ["O", 0.6361, 0.8804, 0.6446], ["O", 0.8812, 0.8892, 0.5847], ["O", 0.8331, 0.6547, 0.2661], ["Sc", 0.2682, 0.5968, 0.5911], ["Ti", 0.4586, 0.5038, 0.4727], ["Sc", 0.7899, 0.8221, 0.658], ["Sc", 0.381, 0.7902, 0.4699], ["Sc", 0.2446, 0.7632, 0.7098], ["O", 0.3854, 0.5133, 0.7557], ["Sc", 0.0204, 0.5196, 0.7844], ["Sc", 0.0621, 0.8652, 0.7424], ["O", 0.9948, 0.2869, 0.3468], ["O", 0.3915, 0.5918, 0.6467], ["O", 0.1259, 0.825, 0.3763], ["Sc", 0.5577, 0.0061, 0.3618], ["O", 0.9509, 0.3884, 0.5601], ["O", 0.8664, 0.7528, 0.7117], ["O", 0.5583, 0.3613, 0.3201], ["O", 0.1319, 0.4103, 0.633], ["Ti", 0.7795, 0.9085, 0.3242], ["O", 0.7483, 0.8833, 0.4025], ["O", 0.2589, 0.3285, 0.3154], ["O", 0.4072, 0.6289, 0.4475], ["Sc", 0.077, 0.7861, 0.4583], ["O", 0.1446, 0.6343, 0.6329], ["H", 0.454, 0.4533, 0.2262], ["H", 0.4774, 0.7799, 0.3036], ["H", 0.9624, 0.2603, 0.2162], ["H", 0.8602, 0.6615, 0.2286], ["H", 0.1872, 0.3046, 0.8645], ["H", 0.8781, 0.3711, 0.8698], ["H", 0.513, 0.2794, 0.8879], ["H", 0.2603, 0.8784, 0.804]]}, "structure_after_r2scan": {"lattice_angstrom": [[12.271, 0.0, 0.0], [-6.135, 10.627, 0.0], [0.0, 0.0, 24.373]], "sites_fractional": [["Mo", 0.1163, 0.6546, 0.0551], ["Te", 0.7798, 0.3202, 0.9817], ["Te", 0.781, 0.322, 0.1298], ["Mo", 0.2763, 0.9838, 0.0577], ["Te", 0.9477, 0.6562, 0.9824], ["Te", 0.9479, 0.6549, 0.1276], ["Mo", 0.1183, 0.1548, 0.0561], ["Te", 0.7789, 0.8202, 0.9819], ["Te", 0.7805, 0.8223, 0.1314], ["Mo", 0.2788, 0.4876, 0.0566], ["Te", 0.9484, 0.1539, 0.983], ["Te", 0.9482, 0.1543, 0.1269], ["Mo", 0.4476, 0.8243, 0.0569], ["Te", 0.1152, 0.4882, 0.9808], ["Te", 0.1119, 0.488, 0.1294], ["Mo", 0.4479, 0.3229, 0.0567], ["Te", 0.1149, 0.988, 0.9819], ["Te", 0.1125, 0.9877, 0.1313], ["Mo", 0.6156, 0.6562, 0.0575], ["Te", 0.283, 0.3235, 0.9827], ["Te", 0.2813, 0.3227, 0.1307], ["Mo", 0.7775, 0.9848, 0.056], ["Te", 0.4481, 0.6565, 0.9839], ["Te", 0.4462, 0.6559, 0.1303], ["Mo", 0.6151, 0.1544, 0.0561], ["Te", 0.2817, 0.8225, 0.9821], ["Te", 0.2791, 0.8188, 0.1312], ["Mo", 0.7791, 0.4862, 0.0552], ["Te", 0.4432, 0.1513, 0.9847], ["Te", 0.4471, 0.1539, 0.13], ["Mo", 0.9467, 0.8247, 0.0561], ["Te", 0.6131, 0.49, 0.9826], ["Te", 0.6163, 0.4881, 0.13], ["Mo", 0.9476, 0.3239, 0.0552], ["Te", 0.6131, 0.9877, 0.9819], ["Te", 0.6149, 0.9895, 0.1308], ["O", 0.9087, 0.1742, 0.6162], ["Sc", 0.0329, 0.0261, 0.5422], ["O", 0.4072, 0.8287, 0.6566], ["O", 0.9221, 0.5963, 0.6277], ["Sc", 0.5201, 0.9013, 0.5902], ["Sc", 0.5495, 0.1855, 0.5989], ["O", 0.8618, 0.0008, 0.6919], ["O", 0.7297, 0.3708, 0.4154], ["O", 0.0975, 0.9851, 0.4655], ["Sc", 0.0356, 0.1345, 0.666], ["Sc", 0.6518, 0.5694, 0.3041], ["O", 0.6487, 0.2384, 0.5267], ["Sc", 0.7079, 0.4212, 0.8302], ["O", 0.3827, 0.7399, 0.7592], ["O", 0.1927, 0.8728, 0.6663], ["Sc", 0.0821, 0.1925, 0.3253], ["O", 0.5934, 0.3071, 0.8865], ["Sc", 0.3427, 0.5253, 0.2991], ["O", 0.0361, 0.1167, 0.3996], ["O", 0.2229, 0.6797, 0.4356], ["Sc", 0.691, 0.6242, 0.7593], ["Ti", 0.6529, 0.2864, 0.3445], ["O", 0.2891, 0.9219, 0.4676], ["O", 0.1524, 0.179, 0.5962], ["Sc", 0.9166, 0.4553, 0.3863], ["O", 0.2534, 0.892, 0.766], ["O", 0.0035, 0.4065, 0.4457], ["O", 0.1992, 0.487, 0.5251], ["Ti", 0.7219, 0.2774, 0.7043], ["O", 0.9009, 0.4271, 0.7159], ["Sc", 0.8761, 0.5881, 0.711], ["Sc", 0.2596, 0.4245, 0.6975], ["O", 0.3061, 0.1295, 0.7087], ["Ti", 0.9379, 0.9207, 0.4247], ["O", 0.502, 0.5406, 0.3632], ["O", 0.631, 0.7006, 0.7012], ["O", 0.1487, 0.2458, 0.7228], ["Sc", 0.2171, 0.1668, 0.777], ["O", 0.4278, 0.471, 0.5438], ["Sc", 0.2289, 0.7116, 0.3556], ["Sc", 0.8157, 0.1712, 0.3084], ["O", 0.5543, 0.1935, 0.68], ["O", 0.3595, 0.5397, 0.8565], ["O", 0.0864, 0.696, 0.5278], ["O", 0.0565, 0.674, 0.7376], ["O", 0.6373, 0.6512, 0.4664], ["O", 0.3849, 0.7539, 0.5468], ["O", 0.5572, 0.9019, 0.4314], ["Ti", 0.7647, 0.0594, 0.6587], ["O", 0.7004, 0.653, 0.5936], ["Sc", 0.4881, 0.3001, 0.7137], ["Sc", 0.7533, 0.7843, 0.528], ["Sc", 0.2045, 0.184, 0.4475], ["Sc", 0.0862, 0.7483, 0.6039], ["O", 0.7637, 0.3399, 0.6282], ["Ti", 0.4166, 0.4448, 0.8186], ["O", 0.9379, 0.2928, 0.2461], ["O", 0.2086, 0.5282, 0.3563], ["O", 0.3743, 0.9013, 0.3547], ["Sc", 0.4065, 0.3469, 0.3629], ["O", 0.9133, 0.0646, 0.2933], ["Sc", 0.222, 0.5068, 0.4388], ["Sc", 0.7391, 0.4916, 0.5927], ["O", 0.8736, 0.9685, 0.4871], ["O", 0.6778, 0.7456, 0.3144], ["Ti", 0.7246, 0.9822, 0.466], ["O", 0.8138, 0.1419, 0.4961], ["O", 0.5203, 0.1454, 0.3984], ["Sc", 0.9732, 0.5207, 0.5041], ["Sc", 0.9502, 0.7112, 0.337], ["O", 0.6565, 0.3247, 0.7612], ["Sc", 0.9953, 0.4634, 0.6426], ["O", 0.3516, 0.1776, 0.4989], ["Ti", 0.2254, 0.034, 0.6511], ["Sc", 0.5667, 0.7171, 0.3904], ["O", 0.0396, 0.5959, 0.3261], ["O", 0.8207, 0.3549, 0.3217], ["O", 0.6547, 0.499, 0.6931], ["Sc", 0.0854, 0.3206, 0.5605], ["O", 0.4321, 0.7183, 0.3314], ["O", 0.3588, 0.1331, 0.6011], ["O", 0.7778, 0.1204, 0.394], ["Ti", 0.2929, 0.5957, 0.8027], ["O", 0.5442, 0.4135, 0.4489], ["O", 0.2913, 0.1579, 0.3822], ["Sc", 0.3674, 0.2999, 0.5828], ["O", 0.748, 0.1457, 0.7153], ["Sc", 0.0663, 0.4513, 0.2911], ["Sc", 0.753, 0.5662, 0.4457], ["O", 0.4101, 0.2996, 0.7842], ["Sc", 0.5454, 0.5491, 0.6423], ["O", 0.6716, 0.9597, 0.3137], ["Sc", 0.3058, 0.9996, 0.3905], ["O", 0.0682, 0.9895, 0.6755], ["Ti", 0.3094, 0.0229, 0.531], ["O", 0.8185, 0.5822, 0.788], ["O", 0.3082, 0.38, 0.4357], ["Sc", 0.7909, 0.2272, 0.5611], ["O", 0.6307, 0.1474, 0.3064], ["O", 0.3904, 0.3728, 0.6604], ["O", 0.4936, 0.5256, 0.2548], ["O", 0.0948, 0.9939, 0.7935], ["O", 0.7792, 0.5991, 0.3659], ["O", 0.0778, 0.2069, 0.4984], ["O", 0.8807, 0.4231, 0.841], ["O", 0.1523, 0.9396, 0.5674], ["Sc", 0.4971, 0.7533, 0.6967], ["O", 0.892, 0.7704, 0.4642], ["O", 0.8034, 0.511, 0.5182], ["O", 0.1669, 0.4963, 0.7492], ["O", 0.4394, 0.0044, 0.555], ["O", 0.6565, 0.0867, 0.6071], ["O", 0.5543, 0.3634, 0.5922], ["O", 0.6504, 0.8798, 0.5259], ["O", 0.2153, 0.5134, 0.2491], ["O", 0.9331, 0.8734, 0.3527], ["O", 0.9547, 0.6062, 0.4323], ["O", 0.247, 0.293, 0.8413], ["O", 0.1761, 0.6191, 0.8351], ["Sc", 0.9481, 0.2173, 0.431], ["O", 0.5908, 0.5221, 0.8236], ["Sc", 0.5706, 0.2658, 0.4632], ["O", 0.6473, 0.8848, 0.6444], ["O", 0.8909, 0.8935, 0.5851], ["O", 0.8379, 0.6543, 0.2669], ["Sc", 0.2795, 0.6012, 0.5916], ["Ti", 0.4666, 0.5065, 0.4729], ["Sc", 0.8001, 0.8265, 0.6588], ["Sc", 0.3877, 0.7959, 0.4704], ["Sc", 0.256, 0.77, 0.7105], ["O", 0.3966, 0.5156, 0.7564], ["Sc", 0.0297, 0.5251, 0.7863], ["Sc", 0.0712, 0.8692, 0.7427], ["O", 0.0023, 0.2925, 0.3488], ["O", 0.4024, 0.5981, 0.6482], ["O", 0.1334, 0.8278, 0.3772], ["Sc", 0.5642, 0.0078, 0.3632], ["O", 0.9598, 0.3933, 0.5628], ["O", 0.8756, 0.7563, 0.7128], ["O", 0.5677, 0.3655, 0.3221], ["O", 0.1431, 0.4153, 0.6339], ["Ti", 0.7874, 0.9109, 0.3253], ["O", 0.7575, 0.8876, 0.4037], ["O", 0.2651, 0.3337, 0.3165], ["O", 0.4154, 0.6327, 0.448], ["Sc", 0.0841, 0.7891, 0.4593], ["O", 0.1568, 0.6404, 0.6339], ["H", 0.4738, 0.4788, 0.221], ["H", 0.4863, 0.7822, 0.3052], ["H", 0.9601, 0.2584, 0.2152], ["H", 0.8624, 0.663, 0.2289], ["H", 0.1945, 0.312, 0.864], ["H", 0.887, 0.3778, 0.872], ["H", 0.5084, 0.2463, 0.8764], ["H", 0.2703, 0.8845, 0.804]]}, "definitions": "The barrier for holes is the channel's valence edge less the insulator's, and that for electrons is the insulator's conduction edge less the channel's. By our own rule, the glass's valence edge passes over one filled level for every 20 anions, which in oxides usually puts it 0.2 to 0.7 eV under the highest, and with nitrogen can put it further. Its conduction edge passes over up to as many empty levels that are spread over fewer than ten atoms.", "run_times": ["r²SCAN and HSE06 on the channel in our DFT code, 2 runs (3 to 12 atoms): 17 to 235 s each on 16 vCPUs (AMD EPYC, Intel Xeon).", "melt, quench and vibrations of the glass with PET-MAD, 6 runs (104 atoms): 1,713 to 5,032 s each on 4 vCPUs (AMD EPYC).", "r²SCAN relaxation of the glass in our DFT code, 6 runs (104 atoms): 136 to 363 s each on 16 vCPUs (AMD EPYC).", "levels of the glass in our DFT code, once with HSE06 and twice with dielectric-dependent PBE0, 6 runs (104 atoms): 237 to 515 s each on 16 vCPUs (AMD EPYC, Intel Xeon).", "melt and quench of the film with PET-MAD, 16 runs (155 atoms): 1,728 to 3,609 s each on 4 vCPUs (AMD EPYC).", "relaxation of the sheet on the film with PET-MAD and D3, 16 runs (191 atoms): 370 to 751 s each on 4 vCPUs (AMD EPYC, Intel Xeon).", "r²SCAN+rVV10 relaxation of the stack in our DFT code, 16 runs (191 atoms): 115 to 387 s each on 16 vCPUs (AMD EPYC, Intel Xeon)."]}